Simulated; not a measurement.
{"formula": "TlSbS2", "space_group": "P-1", "property": "the electronic and static permittivities, Born charges and optical vibrations at Γ", "method": {"name": "the dielectric response, starting from the crystal as relaxed in r²SCAN+D3", "program": "our DFT code", "run_in": "r²SCAN+D3", "as_run": ["Our DFT code calculated the response to a field and the vibrations at Γ by perturbation theory in r²SCAN+D3, for the relaxed crystal."], "by_quantity": ["birefringence: r²SCAN+D3, of the electrons alone, at long wavelengths; in size", "refractive index: r²SCAN+D3, of the electrons alone, at long wavelengths"], "in_general": "Perturbation theory gives the electronic permittivity and, except in most magnets, the Born charges. Where it can't take the ground state's functional, another stands in. Harmonic vibrations give the ions' part. Against measurements, r²SCAN's electronic permittivity was typically 5% off (HSE06's 2%), at worst 31% high or 66% low, and the top frequency 3%. Across 120 crystals, r²SCAN's static permittivity was typically 4% off below 20, and 21% above. Our DFT code gives the electrons' response and force constants. A repeat uses VASP. Our own scripts take slopes where runs give only forces or Berry phases, impose symmetry and sum rules, find the modes, and apply Gonze and Lee's formulas."}, "notes": ["Our DFT code calculated the response to a field and the vibrations at Γ by perturbation theory in r²SCAN+D3, for the relaxed crystal."], "values": {"electronic_permittivity": 9.03, "static_permittivity": 48.3, "refractive_index": 3.005, "birefringence": 0.591, "lowest_optical_vibration_at_Γ_in_cm⁻¹": 28, "highest_vibration_at_Γ_without_the_longitudinal_shift_in_cm⁻¹": 338, "highest_vibration_at_Γ_with_the_longitudinal_shift_in_cm⁻¹": 351}, "structure": {"cell": {"a": 6.163, "b": 6.339, "c": 11.776, "alpha": 101.34, "beta": 97.43, "gamma": 103.97}, "sites": [["Tl", "2i", 0.0611, 0.3096, 0.161], ["Tl", "2i", 0.4, 0.7168, 0.5846], ["Sb", "2i", 0.0947, 0.2154, 0.6552], ["Sb", "2i", 0.4706, 0.7866, 0.0941], ["S", "2i", 0.087, 0.1819, 0.4061], ["S", "2i", 0.1262, 0.2115, 0.8802], ["S", "2i", 0.4861, 0.8133, 0.8619], ["S", "2i", 0.5012, 0.7815, 0.3255]], "relaxed_in": "r²SCAN+D3", "starting_structure": "a measured one from the Crystallography Open Database"}, "notes_on_the_results": {"notes": ["Electronic permittivity ε∞, with the ions held: principal values of 7.63, 8.22 and 11.24, with a mean of 9.03. Well below the gap and above the vibrations, the mean gives a refractive index of 3.005, and the birefringence is 0.591.", "Born charges in e, as means over directions, with their range over an element's sites: Tl +2.23 to +2.24, Sb +3.30 to +3.49, S −2.96 to −2.70.", "Static permittivity, with the ions free and the cell held: principal values of 14.0, 18.5 and 112, with a mean of 48.3. Of the 39.3 that the ions add to the mean, 9.27 comes from the vibration at 28 cm⁻¹ (kinetic energy 55% Tl, 33% Sb and 12% S), 8.68 from that at 107 cm⁻¹ (68% S and 30% Sb) and 6.93 from that at 52 cm⁻¹ (46% Tl, 28% Sb and 26% S). The polar vibrations' mean frequency, weighted by what each adds and taken over inverse squares, is 45 cm⁻¹.", "Optical vibrations at Γ, without the longitudinal shift, run from 28 to 338 cm⁻¹, and number 45. The lowest one's kinetic energy is 55% Tl, 33% Sb and 12% S, and the highest one's 81% S and 19% Sb. With the field that a long polar wave brings, the highest frequency in any direction is 351 cm⁻¹."]}, "run_times": {"this_calculation": ["Our DFT code, r²SCAN+D3 DFPT Γ-point phonons, permittivity and Born charges with their ground state (16 atoms, 40 k-points, further k-points of its own for the field's response): 3.5 min on 16 vCPUs (AMD EPYC).", "Our DFT code, r²SCAN+D3 DFPT Γ-point phonons with their ground state (16 atoms, 160 k-points): 98 s on 16 vCPUs (AMD EPYC).", "Together these used 81 vCPU-minutes."]}}